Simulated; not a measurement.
{"material": "amorphous Sb₁₈Ge₁₅Se₆₇", "nominal_atomic_percent": {"Ge": 15.0, "Sb": 18.0, "Se": 67.0}, "how_its_cells_were_made": "A learned potential (a NEP) cooled 6 melts of about 100 atoms (starting temperature 1200 K) at 0.7 K/ps, under 0.3 GPa, and another, PET-MAD, annealed them. VASP, in r²SCAN+rVV10 without spin, then relaxed each glass's atoms and volume at 0 K. The melts were cooled under a load, which was chosen to bring six trial glasses near their measured densities. So fast a quench leaves more disorder than a real glass has, and the composition may really crystallise or unmix.", "cells": 5, "density": {"method": "The volume that VASP's r²SCAN+rVV10 gave after the learned potential's quench.", "known_error": "It was about 4% under the measured density in 32 chalcogenide glasses and films.", "g_per_cm3": 4.63}, "thermal_conductivity": {"method": "Calculated by the harmonic theory of Allen and Feldman, in r²SCAN+rVV10 without spin, by our plane-wave PAW DFT code. That relaxed each cell's atoms again at its volume, to 0.003 eV/Å, and found its force constants by perturbation theory, at 300 eV and Γ. They were interpolated to 4×4×4 wavevectors, with the long-ranged forces of the Born charges. Those forces are left out in cell 1, where the filled and empty levels at that k-point, which may be a defect's, lie within 0.5 eV, and the levels there are smeared by 0.05 eV. A mode's diffusivity sums its couplings to the others by the heat flux, and we gave that sum's delta function a Gaussian's standard deviation of 0.36 to 0.37 meV, which is four spacings of the lower half of the modes. The modes have Bose–Einstein statistics, and the structure is frozen at every temperature. Anharmonicity, the long free paths of sound waves, any electrons' heat and a film's interfaces are left out.", "known_error": "It usually reads low, and it failed its check on changes. For about 35 chalcogenide glasses and films at room temperature, it gave a median of about 0.75 of the measured value, and 0.6 to 1.15 for eight in ten. Most bulk selenides read about 0.7, as did Ge₂Sb₂Te₅, the best-measured film, while one laboratory's films and two Te-rich glasses mostly read high. It followed the changes among bulk Ge–Ga–Se glasses, but among like tellurides it did worse than assuming none. Other temperatures are unchecked, and many such glasses soften or crystallise below 600 K.", "numerical_tests": "In tests on about ten chalcogenide cells, another k-point moved the value at 300 K by up to 4%, and the recommended 500 eV by about 1% at most. Leaving out the Born charges' forces lowered it by 2 to 6%. VASP's force constants, with our own sum, gave 7% more in one cell. Twice the atoms moved GeSe₂'s by −1 ± 3%.", "cautions": ["Some of these results are doubtful; see the notes after them."], "at_300_k_w_per_m_k": 0.143, "its_standard_error_over_the_cells": 0.003, "by_cell_at_300_k_w_per_m_k": {"1": 0.153, "2": 0.135, "3": 0.138, "4": 0.147, "5": 0.142}, "thermal_diffusivity_at_300_k_mm2_per_s": 0.111, "by_temperature_w_per_m_k": {"100 K": 0.129, "150 K": 0.137, "200 K": 0.14, "250 K": 0.142, "300 K": 0.143, "400 K": 0.144, "500 K": 0.144, "600 K": 0.145}, "notes_on_the_results": {"cautions": ["In cell 1, some interpolated modes away from Γ are imaginary, and are left out."]}}, "minimum_thermal_conductivity": {"method": "Cahill and Pohl's formula, for comparison, with the speeds of sound from Voigt's averages of VASP's r²SCAN+rVV10 elastic constants. For those a learned potential proposed how the ions follow a strain.", "known_error": "It reads high. For about 35 chalcogenides, the value at 300 K was a median 1.3 times the measured one, and 1.1 to 2.1 for eight in ten. Such cells' Young's moduli average about 14% under the measured ones, so the speeds are probably a little low.", "longitudinal_and_transverse_speeds_km_per_s": [2.17, 1.16], "at_300_k_w_per_m_k": 0.25, "at_high_temperature_w_per_m_k": 0.25}, "thermodynamics": {"method": "Our harmonic sums over the same r²SCAN+rVV10 modes of our DFT code, at constant volume.", "known_error": "They weren't checked against measurements. They leave out anharmonicity, expansion, the glass transition and the configurational entropy.", "heat_capacity_j_per_g_k": {"100 K": 0.208, "150 K": 0.245, "200 K": 0.262, "250 K": 0.272, "300 K": 0.277, "400 K": 0.283, "500 K": 0.286, "600 K": 0.287}, "vibrational_entropy_at_300_k_j_per_k_and_mole_of_atoms": 42.5, "zero_point_energy_mev_per_atom": 25.4}, "vibrations": {"method": "Our sums over the same harmonic r²SCAN+rVV10 modes and Allen–Feldman diffusivities of our DFT code, with the cells pooled. A participation ratio is 1 where all atoms share a mode's energy equally.", "known_error": "They weren't checked against measurements. In four cells of various glasses, VASP's wavenumbers agreed within about 5 cm⁻¹ (root mean square). So small a cell describes the lowest band poorly, and overstates a localised mode's participation ratio.", "columns": ["per cent of the modes", "their mean diffusivity in mm²/s", "per cent of the conductivity at 300 K", "their mean participation ratio at Γ", "per cent of the infrared intensity at Γ, by the Born charges of cells 2, 3, 4 and 5"], "by_wavenumber_per_cm": {"0 to 20": [3.0, 0.431, 12.1, 0.38, 0.3], "20 to 40": [9.1, 0.274, 23.5, 0.47, 1.3], "40 to 60": [11.0, 0.193, 20.0, 0.47, 2.4], "60 to 80": [11.6, 0.147, 15.9, 0.45, 4.3], "80 to 100": [10.6, 0.115, 11.3, 0.43, 5.3], "100 to 120": [7.9, 0.077, 5.6, 0.33, 5.3], "120 to 140": [5.1, 0.042, 2.0, 0.23, 4.1], "140 to 160": [3.0, 0.028, 0.8, 0.1, 7.9], "160 to 180": [3.4, 0.032, 1.0, 0.1, 10.2], "180 to 200": [7.4, 0.04, 2.6, 0.19, 12.7], "200 to 220": [7.9, 0.035, 2.4, 0.19, 9.5], "220 to 240": [3.9, 0.016, 0.5, 0.1, 5.9], "240 to 260": [2.8, 0.013, 0.3, 0.08, 6.0], "260 to 280": [5.4, 0.021, 0.9, 0.09, 11.5], "280 to 300": [5.3, 0.02, 0.8, 0.08, 8.9], "300 to 320": [2.3, 0.013, 0.3, 0.06, 3.8], "320 to 340": [0.2, 0.005, 0.0, 0.03, 0.5]}}, "dielectric_response": {"method": "Perturbation theory in r²SCAN+rVV10 by our DFT code, on one shifted k-point, with the ions' part from the harmonic modes at Γ. One soft mode can dominate that part in a cell, so these are medians over cells 2, 3, 4 and 5.", "known_error": "These weren't checked against measurements, and defect levels in a quenched cell's gap can inflate them. In 99 chalcogenide cells the electronic constant was a median 6% above that of a method in VASP, and the static one 9%. In cells 2, 3 and 4, the program warned that the k-points may be too few for this response.", "electronic_dielectric_constant": 8.04, "static_dielectric_constant": 14.8, "mean_born_charges_e": {"Ge": 2.52, "Sb": 2.9, "Se": -1.34}}, "notes_on_the_results": {"remarks": ["One melt gave no relaxation. The relaxation stalled."]}, "run_times": ["r²SCAN+rVV10 relaxation, perturbation theory and Allen–Feldman sums in our DFT code (100 atoms): 1,124 s on 16 vCPUs (AMD EPYC).", "r²SCAN+rVV10 relaxation, perturbation theory with a field and Allen–Feldman sums in our DFT code, 4 runs (100 atoms): 1,019 to 1,153 s each on 16 vCPUs (AMD EPYC)."]}